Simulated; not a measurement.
{"formula": "Cs2LiYCl6", "space_group": "Fm-3m", "property": "dielectric response", "method": {"name": "r²SCAN perturbation theory for the field, and r²SCAN+rVV10 finite displacements for the vibrations, at 0 K", "program": "dft", "known_error": "In our tests against measurements, in r²SCAN, electronic permittivities of main-group and closed-shell compounds were typically 4% too high (65 crystals), and static ones under 20 were 4% off (85, mostly measured at room temperature)."}, "notes": ["The indices and the reflectance, at normal incidence, hold well below the gap and above the vibrations, and the polarisability is by Clausius and Mossotti's relation.", "Tensors have x along a and y in the plane of a and b, and a Born tensor is that of the atom at its site's listed position, with a row for each direction of the field.", "The listed frequencies are harmonic, at Γ and transverse, with each degenerate set given once. Stability away from Γ wasn't calculated.", "The remaining notes are on the crystal's structure and ground state.", "The gap of a halide in r²SCAN+rVV10 is typically 25 to 35% too narrow, by our tests."], "structure": {"cell": {"a": 10.387}, "sites": [["Cs", "8c", 0.25, 0.25, 0.25], ["Li", "4a", 0, 0, 0], ["Y", "4b", 0.5, 0.5, 0.5], ["Cl", "24e", 0.2474, 0, 0]], "relaxed_in": "r²SCAN+rVV10", "starting_structure": "a measured one from the Crystallography Open Database"}, "values": {"static_permittivity": 8.34, "electronic_permittivity": 2.87, "ionic_permittivity": 5.48, "refractive_index": 1.69, "principal_refractive_indices": [1.693, 1.693, 1.693], "birefringence": 0.0, "reflectance_below_the_gap": 0.066, "electronic_polarisability_Å3_per_formula_unit": 25.6, "static_permittivity_tensor": [[8.34, 0, 0], [0, 8.34, 0], [0, 0, 8.34]], "electronic_permittivity_tensor": [[2.87, 0, 0], [0, 2.87, 0], [0, 0, 2.87]], "born_charges_e": [{"site": "Cs", "mean": 1.32}, {"site": "Li", "mean": 1.39}, {"site": "Y", "mean": 3.48}, {"site": "Cl", "mean": -1.25, "tensor": [[-1.94, 0, 0], [0, -0.91, 0], [0, 0, -0.91]]}], "infrared_active_frequencies_cm-1": [71, 126, 214, 271], "permittivity_that_each_adds": [1.28, 2.47, 1.5, 0.23], "other_optical_frequencies_cm-1": [53, 55, 98, 140, 215, 290], "highest_polar_longitudinal_frequency_cm-1": 306}, "measured": ["Measured: refractive index 1.81 (at 305 nm)."], "ground_state": {"method": "r²SCAN+rVV10", "program": "dft", "energy_above_hull_meV_per_atom": 0, "magnetic_order": "none"}, "notes_on_the_results": {"notes": ["Of the 5.48 that the ions add to the mean permittivity, 2.47 comes from the vibration at 126 cm⁻¹ (kinetic energy 63% Cl and 30% Y), 1.50 from that at 214 cm⁻¹ (77% Li and 23% Cl) and 1.28 from that at 71 cm⁻¹ (53% Cs, 28% Cl and 18% Y). The polar vibrations' mean frequency, weighted by what each adds and taken over inverse squares, is 111 cm⁻¹.", "The lowest optical vibration's kinetic energy is 100% Cl, and the highest one's 100% Cl.", "The structure's symmetry forbids piezoelectricity."]}, "run_times": {"this_property": ["r²SCAN+rVV10 finite-difference Γ-point phonons with their ground state (10 atoms, 3×3×3 k-mesh): 22 s on 16 vCPUs (Intel Xeon).", "r²SCAN DFPT permittivity and Born charges with their ground state (10 atoms, 3×3×3 k-mesh, further k-points of its own for the field's response): 18 s on 4 vCPUs (AMD EPYC).", "Together these used 7.1 vCPU-minutes."]}}